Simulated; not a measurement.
{"formula": "Y2RuPdGa4", "space_group": "Amm2", "property": "electric field gradients and quadrupole couplings", "method": {"name": "r²SCAN", "program": "our DFT code", "known_error": "In our tests on 74 crystals, 83 quadrupole couplings of various elements lay typically 10% from the measured ones, and within 25% four times in five, though small ones can be far off."}, "notes": ["The gradients are for atoms at rest. Vzz is the tensor's principal value of largest size. A coupling is the size of eQVzz/h, for the isotope's tabulated quadrupole moment Q (Stone, IAEA, INDC(NDS)-0833, 2021). A site's number counts its element's sites in the structure's order.", "The gradient at Pd is what is left of large parts that cancel. In our repeats of gradients over 0.3 × 10²¹ V/m² that passed our other checks, our DFT code's and VASP's sizes differed by over a quarter at 3 of 36 sites of Pd and 12 of 55 of Pt."], "caution": "Some of these results are doubtful; see the notes after them.", "structure": {"cell": {"a": 6.623, "b": 4.356, "c": 10.126}, "sites": [["Y", "2a", 0, 0, 0], ["Y", "2b", 0.5, 0, 0.1667], ["Ru", "2a", 0, 0, 0.2848], ["Pd", "2b", 0.5, 0, 0.8794], ["Ga", "4c", 0.1936, 0, 0.7135], ["Ga", "4c", 0.3047, 0, 0.4477]], "relaxed_in": "r²SCAN", "starting_structure": "a calculated one from the Open Quantum Materials Database"}, "values": {"sites": {"Y1": {"Vzz_1e21_V_per_m2": -7.27, "asymmetry": 0.89}, "Y2": {"Vzz_1e21_V_per_m2": -2.35, "asymmetry": 0.69}, "Ru": {"Vzz_1e21_V_per_m2": -2.43, "asymmetry": 0.14, "isotope": "101Ru", "quadrupole_coupling_size_MHz": 27.1, "highest_NQR_line_MHz": 8.08}, "Pd": {"Vzz_1e21_V_per_m2": 6.69, "asymmetry": 0.64, "isotope": "105Pd", "quadrupole_coupling_size_MHz": 107, "highest_NQR_line_MHz": 29.9}, "Ga1": {"Vzz_1e21_V_per_m2": 7.04, "asymmetry": 0.59, "Vzz_axis": "at 70° to its shortest bond (to Ga)", "isotope": "69Ga", "quadrupole_coupling_size_MHz": 29.1, "highest_NQR_line_MHz": 15.4}, "Ga2": {"Vzz_1e21_V_per_m2": -4.42, "asymmetry": 0.85, "Vzz_axis": "towards a neighbouring Ga", "isotope": "69Ga", "quadrupole_coupling_size_MHz": 18.3, "highest_NQR_line_MHz": 10.2}}}, "ground_state": {"method": "r²SCAN", "program": "our DFT code", "energy_above_hull_meV_per_atom": 37, "magnetic_order": "none"}, "notes_on_the_results": {"notes": ["By Löwdin's projections, Ga1's p orbital along the axis of Vzz holds 0.69 electrons, and the two across it 0.81 each on average; Ga2's p orbital along the axis of Vzz holds 0.80 electrons, and the two across it 0.76 each on average. These counts move charge from anions to cations, so they compare only between sites with like neighbours, and to about 0.03 electron. In our tests an imbalance of under 0.2 electron followed the gradient poorly.", "At Y1, Y2, Ru and Pd, a coarser mesh of k-points may change the gradient by up to a quarter, or by 0.04 × 10²¹ V/m² where it is small.", "Where the asymmetry is near 1, Vzz's sign and axis say little."]}, "run_times": {"this_property": ["Our DFT code, r²SCAN single point with electric field gradients, 2 runs (8 atoms): 20 s (1,350 k-points) and 36 s (2,688 k-points) on 16 vCPUs (AMD EPYC).", "Our DFT code, r²SCAN single point (8 atoms, 600 k-points): 40 s on 4 vCPUs (AMD EPYC).", "Together these used 18 vCPU-minutes."]}}